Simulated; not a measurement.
{"formula": "IrPdB", "space_group": "Fdd2", "property": "shifts of the vibrations at Γ with pressure", "method": {"name": "harmonic modes at Γ, from force constants by perturbation theory in r²SCAN, in cells with 2% less and more volume, with the shape and atoms relaxed", "program": "The DFT code, with our own scripts for the modes and their slopes", "known_error": "In our only test on a metal, Sb, the slope was nearly twice the measured one, while in 14 insulators without moments, half of 62 measured slopes, all under 10 cm⁻¹ per GPa, were met within 0.4."}, "notes": ["A Grüneisen parameter is −d ln ν/d ln V, and a slope is that times the frequency over the bulk modulus, both at zero pressure and 0 K.", "Under 50 cm⁻¹ neither a Grüneisen parameter nor a slope counts as a value, since a small error in the forces can change them much.", "In our tests, two codes' Grüneisen parameters differed by up to 0.15 for lines above 170 cm⁻¹, and mostly by up to 0.4 for those from 90 to 150, and none under 90 was compared. For a line near 90 cm⁻¹ that pressure softens fast, they were −5.9 and −4.4.", "In our tests on 20 non-magnetic metals in r²SCAN, 1.5 times the k-points along each axis changed the highest line's Grüneisen parameter by 3% or less in 18, and by 10 and 14% in the other two.", "The k-points can move a metal's low modes far: in our tests a denser mesh raised one by half in one metal, and made a large imaginary one real in another.", "The values leave out spin–orbit coupling."], "caution": "Some of these results are doubtful; see the notes after them.", "structure": {"cell": {"a": 8.793, "b": 10.174, "c": 6.645}, "sites": [["Ir", "16b", 0.0121, 0.1328, 0], ["Pd", "16b", 0.0878, 0.1148, 0.5909], ["B", "16b", 0.0604, 0.236, 0.2679]], "relaxed_in": "r²SCAN", "starting_structure": "a measured one from the Crystallography Open Database"}, "values": {"highest_mode_slope_cm-1_per_GPa": 3.8, "highest_mode_gruneisen_parameter": 1.3, "least_gruneisen_parameter_of_modes_from_50_cm-1": 1.2, "modes": [{"frequency_cm-1": 42, "symmetry": "B1", "allowed_in": "Raman and infrared", "gruneisen_parameter": null, "slope_cm-1_per_GPa": null, "kinetic_energy_and_motion": "Pd 81%, Ir 18%"}, {"frequency_cm-1": 62, "symmetry": "A1", "allowed_in": "Raman and infrared", "gruneisen_parameter": 2.3, "slope_cm-1_per_GPa": 0.6, "kinetic_energy_and_motion": "Ir 50%, Pd 47%"}, {"frequency_cm-1": 91, "symmetry": "A1", "allowed_in": "Raman and infrared", "gruneisen_parameter": 2.5, "slope_cm-1_per_GPa": 0.9, "kinetic_energy_and_motion": "Pd 52%, Ir 47%"}, {"frequency_cm-1": 97, "symmetry": "B1", "allowed_in": "Raman and infrared", "gruneisen_parameter": 2.2, "slope_cm-1_per_GPa": 0.8, "kinetic_energy_and_motion": "Ir 60%, Pd 40%"}, {"frequency_cm-1": 111, "symmetry": "B1", "allowed_in": "Raman and infrared", "gruneisen_parameter": 1.7, "slope_cm-1_per_GPa": 0.8, "kinetic_energy_and_motion": "Ir 55%, Pd 44%"}, {"frequency_cm-1": 115, "symmetry": "B2", "allowed_in": "Raman and infrared", "gruneisen_parameter": 1.5, "slope_cm-1_per_GPa": 0.7, "kinetic_energy_and_motion": "Pd 61%, Ir 38%"}, {"frequency_cm-1": 124, "symmetry": "A2", "allowed_in": "Raman", "gruneisen_parameter": 1.2, "slope_cm-1_per_GPa": 0.6, "kinetic_energy_and_motion": "Ir 70%, Pd 27%"}, {"frequency_cm-1": 132, "symmetry": "B2", "allowed_in": "Raman and infrared", "gruneisen_parameter": 2.0, "slope_cm-1_per_GPa": 1.1, "kinetic_energy_and_motion": "Ir 50%, Pd 49%"}, {"frequency_cm-1": 140, "symmetry": "B1", "allowed_in": "Raman and infrared", "gruneisen_parameter": 1.6, "slope_cm-1_per_GPa": 0.9, "kinetic_energy_and_motion": "Ir 50%, Pd 47%"}, {"frequency_cm-1": 142, "symmetry": "A1", "allowed_in": "Raman and infrared", "gruneisen_parameter": 3.0, "slope_cm-1_per_GPa": 1.7, "kinetic_energy_and_motion": "Pd 95%"}, {"frequency_cm-1": 146, "symmetry": "A2", "allowed_in": "Raman", "gruneisen_parameter": 2.6, "slope_cm-1_per_GPa": 1.6, "kinetic_energy_and_motion": "Pd 73%, Ir 26%"}, {"frequency_cm-1": 159, "symmetry": "B2", "allowed_in": "Raman and infrared", "gruneisen_parameter": 1.9, "slope_cm-1_per_GPa": 1.2, "kinetic_energy_and_motion": "Pd 62%, Ir 37%"}, {"frequency_cm-1": 162, "symmetry": "A2", "allowed_in": "Raman", "gruneisen_parameter": 1.9, "slope_cm-1_per_GPa": 1.2, "kinetic_energy_and_motion": "Pd 73%, Ir 25%"}, {"frequency_cm-1": 182, "symmetry": "A2", "allowed_in": "Raman", "gruneisen_parameter": 2.75, "slope_cm-1_per_GPa": 2.0, "kinetic_energy_and_motion": "Pd 82%, Ir 17%"}, {"frequency_cm-1": 187, "symmetry": "A1", "allowed_in": "Raman and infrared", "gruneisen_parameter": 1.8, "slope_cm-1_per_GPa": 1.4, "kinetic_energy_and_motion": "Pd 51%, Ir 46%"}, {"frequency_cm-1": 192, "symmetry": "A1", "allowed_in": "Raman and infrared", "gruneisen_parameter": 1.54, "slope_cm-1_per_GPa": 1.2, "kinetic_energy_and_motion": "Ir 81%, Pd 17%"}, {"frequency_cm-1": 192, "symmetry": "A2", "allowed_in": "Raman", "gruneisen_parameter": 1.6, "slope_cm-1_per_GPa": 1.2, "kinetic_energy_and_motion": "Ir 95%"}, {"frequency_cm-1": 199, "symmetry": "B2", "allowed_in": "Raman and infrared", "gruneisen_parameter": 2.36, "slope_cm-1_per_GPa": 1.9, "kinetic_energy_and_motion": "Pd 83%, Ir 16%"}, {"frequency_cm-1": 212, "symmetry": "B1", "allowed_in": "Raman and infrared", "gruneisen_parameter": 1.84, "slope_cm-1_per_GPa": 1.6, "kinetic_energy_and_motion": "Pd 51%, Ir 47%"}, {"frequency_cm-1": 219, "symmetry": "B2", "allowed_in": "Raman and infrared", "gruneisen_parameter": 1.88, "slope_cm-1_per_GPa": 1.7, "kinetic_energy_and_motion": "Ir 91%"}, {"frequency_cm-1": 227, "symmetry": "A2", "allowed_in": "Raman", "gruneisen_parameter": 2.04, "slope_cm-1_per_GPa": 1.9, "kinetic_energy_and_motion": "Ir 59%, Pd 41%"}, {"frequency_cm-1": 329, "symmetry": "A2", "allowed_in": "Raman", "gruneisen_parameter": 2.24, "slope_cm-1_per_GPa": 3.0, "kinetic_energy_and_motion": "B 94%"}, {"frequency_cm-1": 334, "symmetry": "A1", "allowed_in": "Raman and infrared", "gruneisen_parameter": 2.56, "slope_cm-1_per_GPa": 3.5, "kinetic_energy_and_motion": "B 93%"}, {"frequency_cm-1": 349, "symmetry": "B2", "allowed_in": "Raman and infrared", "gruneisen_parameter": 2.43, "slope_cm-1_per_GPa": 3.4, "kinetic_energy_and_motion": "B 96%"}, {"frequency_cm-1": 349, "symmetry": "B1", "allowed_in": "Raman and infrared", "gruneisen_parameter": 2.05, "slope_cm-1_per_GPa": 2.9, "kinetic_energy_and_motion": "B 95%"}, {"frequency_cm-1": 476, "symmetry": "B1", "allowed_in": "Raman and infrared", "gruneisen_parameter": 1.98, "slope_cm-1_per_GPa": 3.8, "kinetic_energy_and_motion": "B 96%; stretches Ir–B"}, {"frequency_cm-1": 502, "symmetry": "B2", "allowed_in": "Raman and infrared", "gruneisen_parameter": 1.76, "slope_cm-1_per_GPa": 3.6, "kinetic_energy_and_motion": "B 97%; stretches Ir–B"}, {"frequency_cm-1": 529, "symmetry": "A2", "allowed_in": "Raman", "gruneisen_parameter": 1.6, "slope_cm-1_per_GPa": 3.4, "kinetic_energy_and_motion": "B 99%; stretches Ir–B"}, {"frequency_cm-1": 532, "symmetry": "A1", "allowed_in": "Raman and infrared", "gruneisen_parameter": 1.34, "slope_cm-1_per_GPa": 2.9, "kinetic_energy_and_motion": "B 98%; stretches Ir–B"}, {"frequency_cm-1": 602, "symmetry": "B2", "allowed_in": "Raman and infrared", "gruneisen_parameter": 1.81, "slope_cm-1_per_GPa": 4.4, "kinetic_energy_and_motion": "B 97%; stretches Ir–B"}, {"frequency_cm-1": 615, "symmetry": "A1", "allowed_in": "Raman and infrared", "gruneisen_parameter": 1.77, "slope_cm-1_per_GPa": 4.4, "kinetic_energy_and_motion": "B 97%; stretches Ir–B"}, {"frequency_cm-1": 630, "symmetry": "A2", "allowed_in": "Raman", "gruneisen_parameter": 1.64, "slope_cm-1_per_GPa": 4.2, "kinetic_energy_and_motion": "B 97%; stretches Ir–B"}, {"frequency_cm-1": 720, "symmetry": "B1", "allowed_in": "Raman and infrared", "gruneisen_parameter": 1.3, "slope_cm-1_per_GPa": 3.8, "kinetic_energy_and_motion": "B 100%; stretches Ir–B"}], "bulk_modulus_GPa": 248, "percent_change_of_axes_for_1_percent_of_volume": {"a": 0.36, "b": 0.33, "c": 0.31}}, "ground_state": {"method": "r²SCAN", "program": "dft", "energy_above_hull_meV_per_atom": 0, "magnetic_order": "none"}, "notes_on_the_results": {"notes": ["If it's really a metal, free electrons largely hide the infrared lines.", "A separate calculation of its harmonic spectrum, by frozen waves, found no imaginary mode at its own wavevectors."]}, "run_times": {"this_property": ["r²SCAN relaxation in a fixed cell, 6 runs (12 atoms, 576 k-points): from 20 s (3 steps) to 61 s (5 steps) on 16 vCPUs, summing to 3.7 min.", "r²SCAN DFPT Γ-point phonons with their ground state, 3 runs (12 atoms, 576 k-points): 37 to 67 min each on 16 vCPUs (Intel Xeon), summing to 2.6 h.", "Together these used 42 vCPU-hours."]}}